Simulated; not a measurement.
{"material": "amorphous SiO₂/largely crystalline HfO₂ with an oxide layer of 75% Na and 25% Ti", "family": "dipole layers between amorphous silica and largely crystalline hafnia", "design": {"dopant": "Ti", "codopant": "Na", "share": 75}, "added_cations_1e14_per_cm2": {"Na": 5.44, "Ti": 1.81}, "method": "Learned potentials made this structure. NEP89 quenched the two films, and PET-MAD relaxed them, and then, with every mass set to 25 u, melted the middle of the stack at 5000 K, held it at 3200 K for 4.5 ps, cooled it to 1400 K in 9 ps and then to 100 K, and relaxed it. r²SCAN at 500 eV (PAW, Γ point, dipole correction) then relaxed it for up to 12 steps, towards 0.12 eV/Å. Atoms tagged 0 stayed where the potentials put them, and those tagged 2 moved as one body. The undoped stacks' and crystalline oxides' values were calculated beforehand in the DFT code, with the same PAW files. A threshold shift is the vacuum step of a blank, which is the same stack with a layer of HfO₂, less this stack's.", "check_against_measurements": "This method missed its check: for six elements, differences between mean shifts were 0.32 V off, where 0.25 was allowed and predicting no change gives 0.44. That supports a large change's direction, and not its size. The other quantities are unchecked. No measured shift was compared for Na. Measured with Ti alone, in other stacks: about +0.25 V for 1 nm of its oxide (Maeng et al., Applied Physics Letters 96, 082905, 2010).", "limits": "There is no silicon channel, gate metal or fixed charge, and the layer was put at the interface by hand. The potentials have no explicit long-range electrostatics. PET-MAD's energies favour large dipoles more than r²SCAN's do, so it probably exaggerates differences between layers. The slab's free faces can set its gap. The melt's height is fixed by an assumed volume for each oxide, which the added thickness mostly repeats.", "note": "This is one small glass. Its step scatters from glass to glass by 0.6 to 1.2 V, depending on the layer, so only the mean of many is a prediction. A state's shares are as the DFT code divides it among the atoms, and another division would give other shares.", "zero_of_the_shifts": "The blank only adds HfO₂ to HfO₂, which should shift nothing, yet its vacuum step lies 0.26 ± 0.05 V from that of the stack with no layer, for an unknown cause. So the zero of these shifts is unsure by about that much, and those from the blank were mostly more negative than the measured ones.", "threshold_shift_of_all_cells_V": {"mean": -1.309, "standard_error": 0.075, "cells": 128, "mean_from_the_stack_with_no_layer": -1.045}, "r2SCAN": {"vacuum_step_hafnia_less_silica_eV": -0.181, "slab_gap_eV": 2.789, "highest_filled_state_shares": {"O": 0.95, "Si": 0.0, "Hf": 0.05, "Ti": 0.0, "Na": 0.0}, "lowest_empty_state_shares": {"O": 0.21, "Si": 0.02, "Hf": 0.0, "Ti": 0.77, "Na": 0.0}, "threshold_shift_V": -1.158, "largest_force_left_eV_per_angstrom": 0.275, "dopants": {"Na": {"effective_coordination_number": 3.44, "oxygen_bond_angstrom": 2.373, "share_of_its_oxygens_on_Si": 0.58, "share_of_its_oxygens_on_Hf": 0.47}, "Ti": {"effective_coordination_number": 4.52, "oxygen_bond_angstrom": 1.888, "share_of_its_oxygens_on_Si": 0.56, "share_of_its_oxygens_on_Hf": 0.67}}, "Si_O_Si_bridges": 43, "oxygens_on_one_Si": 11, "O_O_bonds": 0}, "structure_from_the_learned_potentials": {"cell_angstrom": [10.5, 10.5, 29.0], "elements": "O Si O O O O Si O O O Si O O O Si O O Si O Si O Si O O O Si O Si Si O Si Si O O O O Si O O O O O Si O O O O O Si Si Si Si O O O O O O O O Si O O Si Si Si O O Si O Si O Hf O O O Hf Hf Hf O O O Hf Hf O O O Hf Hf O O Hf O O O O Hf O O Hf Hf Hf O O O O O O Hf O Hf O O O O O Hf O Hf Hf O Hf O Hf O O O O O O Hf O Hf O O O O O Hf Hf O O O O O O Ti Na Na Na O O Na Na Na Ti O O O", "tags": "101011110110010110111010100010111101110000100001001010100100000101101100222222211122122112121111122112221122211121212121212121212211221212111211111111111111111", "positions_angstrom": [[7.788, 10.358, 12.909], [9.276, 6.598, 9.111], [10.107, 10.084, 11.85], [2.996, 5.014, 5.394], [10.305, 3.742, 13.934], [8.733, 7.906, 12.58], [0.857, 3.356, 17.146], [8.326, 5.215, 12.856], [1.563, 6.036, 7.124], [8.631, 6.305, 10.535], [0.854, 0.595, 12.016], [9.256, 2.443, 7.678], [2.486, 1.594, 9.118], [2.091, 10.35, 11.259], [8.118, 1.306, 7.567], [6.24, 1.806, 12.424], [4.432, 5.126, 12.48], [5.619, 5.34, 8.665], [3.602, 2.688, 12.708], [3.116, 0.472, 10.169], [1.49, 4.198, 15.905], [3.418, 9.474, 7.648], [4.408, 0.456, 13.812], [8.483, 7.932, 8.592], [6.794, 1.698, 14.842], [4.455, 5.193, 6.096], [5.246, 6.572, 5.734], [1.819, 4.564, 6.461], [7.618, 1.441, 13.437], [4.248, 5.209, 7.754], [4.667, 1.472, 12.598], [0.849, 3.444, 10.577], [1.637, 6.775, 16.892], [10.299, 4.416, 17.865], [0.328, 7.123, 9.057], [4.019, 7.376, 11.123], [9.132, 9.417, 12.98], [2.264, 4.183, 11.014], [0.644, 3.569, 8.965], [4.739, 2.2, 7.811], [10.146, 8.079, 6.683], [4.772, 8.794, 7.072], [8.043, 6.572, 12.024], [6.522, 4.073, 8.145], [7.016, 1.912, 6.533], [3.622, 9.763, 9.25], [6.17, 6.789, 8.192], [8.488, 2.56, 12.536], [5.922, 2.996, 7.054], [5.887, 7.631, 6.819], [9.312, 3.933, 12.696], [8.675, 8.676, 7.167], [1.163, 0.892, 13.572], [8.685, 10.321, 7.215], [0.705, 1.956, 11.161], [0.257, 4.085, 6.358], [2.465, 3.141, 6.982], [0.132, 6.224, 14.615], [2.119, 8.528, 7.501], [7.323, 1.287, 8.982], [10.026, 3.853, 7.811], [3.101, 0.407, 6.915], [5.366, 3.873, 5.794], [5.046, 6.254, 11.478], [0.922, 7.451, 7.564], [0.866, 4.815, 14.551], [10.144, 4.244, 11.316], [9.201, 5.213, 8.212], [3.122, 4.193, 12.464], [5.493, 5.222, 10.238], [3.167, 1.871, 7.662], [7.318, 8.254, 6.329], [9.564, 2.458, 22.077], [8.21, 9.462, 23.537], [2.959, 5.958, 23.547], [8.209, 5.958, 23.539], [9.577, 5.957, 22.07], [6.908, 4.206, 23.176], [9.577, 9.459, 22.068], [9.42, 5.886, 19.829], [4.406, 0.888, 11.057], [5.962, 9.691, 16.214], [1.662, 7.708, 23.177], [6.914, 7.709, 23.168], [6.761, 7.905, 18.373], [8.151, 0.722, 21.587], [5.76, 2.46, 23.605], [8.048, 0.617, 19.527], [0.235, 6.497, 18.282], [2.901, 4.201, 21.596], [6.405, 1.712, 17.255], [1.655, 0.71, 23.184], [4.59, 2.899, 15.717], [2.524, 8.014, 14.511], [9.072, 2.393, 19.863], [1.974, 3.009, 18.267], [4.979, 0.939, 15.768], [0.507, 2.458, 23.606], [5.43, 4.206, 21.792], [5.883, 3.766, 16.892], [5.726, 6.271, 18.39], [4.325, 5.959, 22.074], [0.181, 4.206, 21.794], [5.769, 5.964, 23.597], [1.063, 8.239, 19.123], [6.252, 0.019, 19.383], [2.913, 7.71, 21.593], [5.429, 0.712, 21.792], [4.313, 2.46, 22.084], [9.298, 9.645, 19.875], [10.467, 9.689, 18.182], [6.733, 4.552, 18.883], [5.77, 9.457, 23.598], [0.912, 9.94, 16.301], [5.44, 7.71, 21.78], [9.925, 9.334, 14.381], [6.908, 0.711, 23.176], [9.766, 7.934, 17.219], [4.324, 9.46, 22.076], [0.911, 7.924, 15.423], [2.951, 2.461, 23.565], [2.89, 7.568, 19.502], [8.152, 4.199, 21.588], [8.63, 4.193, 19.192], [0.518, 5.962, 23.601], [8.817, 0.438, 17.586], [2.958, 9.461, 23.548], [4.317, 4.591, 17.874], [0.181, 0.713, 21.793], [2.9, 0.722, 21.598], [5.383, 9.355, 18.066], [3.918, 0.404, 17.488], [1.656, 4.206, 23.183], [8.201, 2.46, 23.556], [3.827, 9.456, 19.832], [0.192, 7.709, 21.784], [4.167, 7.638, 17.926], [8.164, 7.711, 21.583], [3.059, 0.804, 19.293], [3.138, 4.236, 19.404], [9.006, 1.255, 14.663], [0.517, 9.456, 23.6], [4.312, 6.016, 19.989], [1.812, 5.782, 19.44], [6.14, 5.739, 16.483], [4.009, 2.469, 19.959], [8.085, 1.748, 16.4], [2.192, 6.546, 10.305], [6.979, 2.932, 10.421], [3.652, 6.367, 15.841], [0.184, 2.048, 16.45], [1.213, 0.482, 18.99], [6.628, 10.377, 10.487], [7.664, 7.905, 16.239], [3.559, 8.911, 12.868], [0.212, 0.674, 15.132], [6.456, 6.844, 12.04], [2.139, 4.837, 13.538], [8.109, 3.451, 16.908]]}, "structure_after_r2SCAN": {"cell_angstrom": [10.5, 10.5, 29.0], "elements": "O Si O O O O Si O O O Si O O O Si O O Si O Si O Si O O O Si O Si Si O Si Si O O O O Si O O O O O Si O O O O O Si Si Si Si O O O O O O O O Si O O Si Si Si O O Si O Si O Hf O O O Hf Hf Hf O O O Hf Hf O O O Hf Hf O O Hf O O O O Hf O O Hf Hf Hf O O O O O O Hf O Hf O O O O O Hf O Hf Hf O Hf O Hf O O O O O O Hf O Hf O O O O O Hf Hf O O O O O O Ti Na Na Na O O Na Na Na Ti O O O", "tags": "101011110110010110111010100010111101110000100001001010100100000101101100222222211122122112121111122112221122211121212121212121212211221212111211111111111111111", "positions_angstrom": [[7.655, 10.43, 12.812], [9.276, 6.598, 9.111], [10.01, 10.136, 11.804], [2.996, 5.014, 5.394], [10.258, 3.797, 13.84], [8.65, 7.975, 12.512], [0.651, 3.495, 17.124], [8.262, 5.278, 12.836], [1.563, 6.036, 7.124], [8.557, 6.331, 10.51], [0.775, 0.629, 11.97], [9.256, 2.443, 7.678], [2.486, 1.594, 9.118], [1.963, 10.324, 11.189], [8.118, 1.306, 7.567], [6.13, 1.904, 12.375], [4.364, 5.184, 12.477], [5.619, 5.34, 8.665], [3.499, 2.757, 12.718], [3.052, 0.449, 10.166], [1.293, 4.357, 15.895], [3.418, 9.474, 7.648], [4.327, 0.576, 13.842], [8.483, 7.932, 8.592], [6.684, 1.726, 14.762], [4.455, 5.193, 6.096], [5.246, 6.572, 5.734], [1.819, 4.564, 6.461], [7.511, 1.516, 13.358], [4.248, 5.209, 7.754], [4.568, 1.558, 12.601], [0.807, 3.5, 10.573], [1.48, 6.95, 16.723], [10.074, 4.538, 17.847], [0.328, 7.123, 9.057], [3.966, 7.5, 11.237], [8.994, 9.499, 12.91], [2.193, 4.22, 11.044], [0.644, 3.569, 8.965], [4.739, 2.2, 7.811], [10.146, 8.079, 6.683], [4.772, 8.794, 7.072], [7.964, 6.62, 11.989], [6.522, 4.073, 8.145], [7.016, 1.912, 6.533], [3.622, 9.763, 9.25], [6.17, 6.789, 8.192], [8.373, 2.643, 12.451], [5.922, 2.996, 7.054], [5.887, 7.631, 6.819], [9.23, 3.991, 12.628], [8.675, 8.676, 7.167], [1.08, 0.93, 13.527], [8.685, 10.321, 7.215], [0.647, 1.999, 11.138], [0.257, 4.085, 6.358], [2.465, 3.141, 6.982], [0.006, 6.329, 14.46], [2.119, 8.528, 7.501], [7.323, 1.287, 8.982], [10.026, 3.853, 7.811], [3.101, 0.407, 6.915], [5.366, 3.873, 5.794], [4.955, 6.313, 11.463], [0.922, 7.451, 7.564], [0.746, 4.918, 14.485], [10.052, 4.282, 11.247], [9.201, 5.213, 8.212], [3.042, 4.265, 12.461], [5.434, 5.285, 10.232], [3.167, 1.871, 7.662], [7.318, 8.254, 6.329], [9.399, 2.684, 22.003], [8.044, 9.688, 23.464], [2.794, 6.184, 23.473], [8.044, 6.183, 23.465], [9.412, 6.183, 21.996], [6.743, 4.431, 23.102], [9.412, 9.685, 21.995], [9.33, 6.153, 19.787], [4.29, 0.88, 11.108], [5.779, 9.873, 16.185], [1.497, 7.933, 23.103], [6.749, 7.934, 23.095], [6.573, 8.103, 18.339], [7.986, 0.948, 21.513], [5.594, 2.686, 23.531], [7.896, 0.836, 19.437], [0.092, 6.655, 18.154], [2.736, 4.426, 21.522], [6.318, 1.986, 17.192], [1.49, 0.936, 23.11], [4.552, 3.136, 15.537], [2.23, 8.147, 14.147], [8.932, 2.596, 19.799], [1.797, 3.177, 18.23], [4.876, 1.162, 15.777], [0.342, 2.684, 23.533], [5.265, 4.432, 21.718], [5.845, 4.021, 16.693], [5.544, 6.473, 18.279], [4.16, 6.184, 22.001], [0.016, 4.431, 21.72], [5.604, 6.189, 23.523], [0.893, 8.382, 19.003], [6.1, 0.241, 19.304], [2.748, 7.936, 21.519], [5.264, 0.938, 21.719], [4.148, 2.685, 22.01], [9.145, 9.862, 19.798], [10.281, 9.846, 18.103], [6.7, 4.795, 18.669], [5.605, 9.682, 23.525], [0.792, 10.053, 16.212], [5.275, 7.936, 21.707], [9.74, 9.446, 14.335], [6.743, 0.937, 23.102], [9.606, 8.077, 17.093], [4.159, 9.686, 22.003], [0.734, 8.067, 15.282], [2.786, 2.687, 23.491], [2.722, 7.769, 19.445], [7.987, 4.425, 21.514], [8.496, 4.455, 19.32], [0.353, 6.188, 23.527], [8.672, 0.625, 17.507], [2.793, 9.687, 23.475], [4.229, 4.724, 17.791], [0.016, 0.938, 21.72], [2.735, 0.948, 21.524], [5.198, 9.548, 18.045], [3.782, 0.659, 17.456], [1.491, 4.431, 23.109], [8.036, 2.686, 23.482], [3.656, 9.668, 19.748], [0.027, 7.935, 21.71], [3.976, 7.832, 17.852], [7.999, 7.936, 21.509], [2.871, 1.026, 19.241], [3.024, 4.427, 19.308], [8.904, 1.371, 14.533], [0.352, 9.681, 23.526], [4.162, 6.214, 19.905], [1.689, 5.964, 19.273], [5.93, 6.037, 16.348], [3.862, 2.679, 19.896], [7.982, 1.946, 16.249], [1.863, 7.55, 11.903], [7.012, 2.945, 10.398], [3.425, 6.263, 15.783], [0.009, 2.187, 16.392], [1.05, 0.631, 18.867], [6.43, 10.369, 10.371], [7.463, 8.118, 16.195], [4.059, 8.938, 13.204], [0.091, 0.788, 15.068], [6.381, 6.886, 12.027], [2.089, 4.962, 13.552], [7.957, 3.698, 16.393]]}, "run_times": ["melt and quench of 2 cells with the learned potential PET-MAD, 64 runs (159 atoms): 2,550 to 6,234 s each on 4 vCPUs (AMD EPYC, Intel Xeon).", "r²SCAN relaxation, 128 runs (159 atoms): 99 to 938 s each on 16 vCPUs (AMD EPYC, Intel Xeon).", "HSE06 single point, 4 runs (159 atoms): 542 to 815 s each on 16 vCPUs (AMD EPYC, Intel Xeon)."]}